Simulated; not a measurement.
{"formula": "MgHgTe2", "space_group": "R3m", "property": "lattice thermal conductivity", "of": {"temperature_K": 600}, "method": {"name": "the phonons' Boltzmann equation with three-phonon, four-phonon and isotope scattering, and wave-like tunnelling between branches, on forces from r²SCAN+rVV10", "program": "The DFT code, phono3py 4.13 and FourPhonon 1.3, with our own scripts for the force constants", "known_error": "In our tests near 300 K, some in PBEsol, crystals that were too anharmonic for this method or had imaginary modes came out at 0.3 to 4 times the measured value."}, "notes": ["Mg and Hg are ordered here on sites with like surroundings, over which a real sample may mix them at random. The conductivity is the ordered model's. Scattering by disorder is left out, so the disordered alloy's may be several times lower, above all where it mixes unlike masses.", "An element's sites are numbered in the order in which the structure lists them.", "Wavevectors q are in the reciprocal axes of the conventional cell.", "The values leave out spin–orbit coupling.", "The remaining notes are on the crystal's structure and ground state.", "The ground state's two gaps alone don't show whether spin–orbit coupling has inverted the bands.", "Without spin–orbit coupling, a narrow gap in r²SCAN+rVV10 of a compound of Sb, Te, Hg or Tl can be too wide as well as too narrow.", "With spin–orbit coupling a gap in r²SCAN+rVV10 is usually too narrow, unless the bands are inverted, so it needn't be nearer the real one than the gap without."], "caution": "Some of these results are doubtful; see the notes after them.", "values": {"conductivity_W_per_m_K": null}, "structure": {"cell": {"a": 4.598, "c": 22.305}, "sites": [["Mg", "3a", 0, 0, 0], ["Hg", "3a", 0, 0, 0.4982], ["Te", "3a", 0, 0, 0.371], ["Te", "3a", 0, 0, 0.8747]], "relaxed_in": "r²SCAN+rVV10", "starting_structure": "a calculated one from the Alexandria database"}, "ground_state": {"method": "r²SCAN+rVV10", "program": "dft", "energy_above_hull_meV_per_atom": 11, "magnetic_order": "none"}, "notes_on_the_results": {"notes": ["The conductivity isn't settled, since in displacements as large as thermal motion's at 600 K the cubic forces are 38.5% of the harmonic ones, and we trust force constants of the lattice at rest only up to 30%. The fitted force constants give no imaginary phonon.", "Its phonons' widths are on average 15.1% of their frequencies, counting none as over 100%, where we trust this perturbation theory only up to 8%. Without four-phonon scattering, whose calculated rates are unsure once they are so high, the mean width would be 8.2%. The solution itself came to 0.67 W/(m K), as a mean over directions. That and the figures below may be far off, and count as no values. In our tests, crystals that were too anharmonic mostly came out at 0.4 to 0.9 times their measured conductivities, but CuI at 4 times. The force constants were fitted to the forces in 150 randomly displaced supercells, with Born charges found by perturbation theory with r²SCAN.", "By direction, the solution came to 0.76 W/(m K) in the plane of a and b, and 0.49 along c.", "The heat capacity is 1.20 MJ/(m³ K). In displacements as large as classical thermal motion's, the cubic forces are 38% of the harmonic ones. The strongest bonds set that figure, which says little of a loosely held atom. Over all the modes, most of which carry little heat, the phonons' widths are on average 15.1% of their frequencies, and would be 8.2% without four-phonon scattering. Four-phonon collisions make 49% of the scattering of those that carry the heat.", "Half of the heat is carried by phonons below 36 cm⁻¹, and nine tenths below 69, in a spectrum that reaches 271 and whose widest gap runs from 142 to 235. Half is carried by free paths of over 5.9 nm, in modes that hold 1.6% of the heat capacity. Half is carried by phonons that are faster than 1.6 km/s, and half by those that live longer than 3.3 ps. These medians follow whichever modes still carry the heat, so more scattering can raise them.", "By frequency, in steps of 10 cm⁻¹ from zero, the shares of the heat are 16, 23, 6, 9, 10, 15, 11 and 5%, with 5% above 80. By branch, counted from the lowest at each wavevector, the first 6 carry 16, 20, 15, 24, 23 and 1%, and the other 6 together 1%.", "These are the 8 modes with the largest shares of the heat on this mesh of 3,249 wavevectors, each with its number of equivalent wavevectors, its frequency, speed and lifetime, and their joint share: branch 2 at q = (1/19, 0, 0), ×6, 6 cm⁻¹, 1.5 km/s, 140 ps, 5.2%; branch 1 at q = (1/19, 0, 0), ×6, 6 cm⁻¹, 1.6 km/s, 110 ps, 4.5%; branch 3 at q = (1/19, 0, 0), ×6, 15 cm⁻¹, 3.1 km/s, 22 ps, 3.6%; branch 2 at q = (0, 1/19, 1/3), ×6, 11 cm⁻¹, 1.9 km/s, 44 ps, 2.6%; branch 3 at q = (0, 0, 1/3), ×2, 16 cm⁻¹, 3.2 km/s, 27 ps, 2.0%; branch 1 at q = (1/19, 0, 1/3), ×6, 10 cm⁻¹, 1.4 km/s, 45 ps, 1.5%; branch 1 at q = (1/19, 1/19, 1/3), ×12, 13 cm⁻¹, 1.6 km/s, 21 ps, 1.4%; branch 2 at q = (1/19, 1/19, 1/3), ×12, 13 cm⁻¹, 1.6 km/s, 21 ps, 1.4%. The modes nearest Γ also stand for the longer waves that the mesh misses, so their shares, and those of the lowest frequencies, depend on the mesh. The four-phonon rates are sampled at random, so the lifetime and share of a mode that is scattered mostly that way can be far off.", "It would be 93% higher without four-phonon scattering, the same with one isotope of each element, and 1% lower by relaxation times, which treat every collision as resisting the flow. Tunnelling between modes gives 17% of it, or 0.11 W/(m K), which is left out of the shares of the heat above. Our own correction for the longest sound waves, which phono3py's mesh samples poorly, gives 9% of the conductivity. In grains of 100 nm, whose walls scatter every phonon, it is 0.55 W/(m K), or 82% as much. Of the heat in those grains, tunnelling aside, half is carried below 44 cm⁻¹ and nine tenths below 72, and the lowest three branches carry 41%. With the bulk crystal's tunnelling, the conductivity within such a grain is 0.65 W/(m K) along a, 0.65 along b and 0.36 along c. Tunnelling isn't calculated again for the mean values without four-phonon scattering, with one isotope of each element and in grains, but is held at 0.11 W/(m K).", "By the fitted force constants, the lowest optical mode at Γ is 25 cm⁻¹, moving the atoms mostly perpendicular to c, with 62% of its kinetic energy on Te (56% on Te1), 27% on Hg and 11% on Mg; and the lowest mode of the waves that double the cell, at q = (0, 1/2, 1), is 15 cm⁻¹, moving the atoms mostly perpendicular to c, with 74% of its kinetic energy on Hg and 26% on Te (25% on Te2). Under 40 cm⁻¹ the fit can be off by tens of cm⁻¹, and can hide a weak instability.", "At 600 K its phonons are strongly damped. Heat then also shifts their frequencies, which is left out, and can change the value by a third or more.", "A separate calculation of its harmonic spectrum, by frozen waves, found no imaginary mode at its own wavevectors."]}, "run_times": {"this_property": ["Drawing of randomly displaced supercells: 1 s on 4 vCPUs (AMD EPYC).", "r²SCAN+rVV10 single point, 90 runs: from 7 s (16 atoms, 2×2×2 k-mesh) to 40 s (24 atoms, 2×2×2 k-mesh) on 4 vCPUs, summing to 25 min.", "r²SCAN+rVV10 single point, 63 runs: from 6 s (28 atoms, 8 k-points) to 27 s (32 atoms, 18 k-points) on 16 vCPUs, summing to 12 min.", "r²SCAN+rVV10 single point (32 atoms, 2×2×2 k-mesh): 3 s on one H100 GPU.", "r²SCAN DFPT permittivity and Born charges with their ground state (4 atoms, 256 k-points, further k-points of its own for the field's response): 35 s on 16 vCPUs (AMD EPYC).", "phono3py and FourPhonon, phonon Boltzmann transport with three-phonon scattering and randomly sampled four-phonon processes, after a fit of force constants to given forces (4 atoms, 3,249 three-phonon q-points): 2.3 min on 16 vCPUs (AMD EPYC).", "Together these used 5.7 vCPU-hours and 3 s of an H100."]}}